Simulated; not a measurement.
{"series": "SiBr2Cl* → SiBrCl* + Br*, on the clean faces of conductors", "what_changes": "the face", "about": "These values are gathered from the members' own records, and the series may have further members that aren't given here. A pair of members is compared in the methods that have both. The methods disagree on it if two put it in opposite orders, each by more than any stated margin, and it's otherwise too close to tell if one is within that margin. Signs are counted likewise. A percentage is null where the mean size is within the margin. Agreement between methods doesn't show that they're right.", "quantities": [{"quantity": "the reaction's energy, in eV", "methods_and_checks": ["Plane-wave PAW DFT. rev-vdW-DF2 made the structures and vibrations, from starts that learned potentials proposed, and r²SCAN+rVV10, optB88-vdW and RPBE are single points on those structures. optB88-vdW is close kin to rev-vdW-DF2, so their agreement shows little, and RPBE has no dispersion, so it binds large fragments too weakly. A star marks what is adsorbed. Each fragment is alone in its cell on a clean face, where a film that grows is crowded and rough. Energies are electronic, with no zero-point energy unless they say so. Against 9 binding energies of H, O and small molecules on Ru, Rh and Ir, derived from measurements, the mean absolute error was 0.33 eV (29% of the mean size) in rev-vdW-DF2, 0.49 (43%) in r²SCAN+rVV10, 0.33 (29%) in optB88-vdW and 0.29 (25%) in RPBE. In rev-vdW-DF2, all of them were too strong. RPBE's error is mostly that of NH₃ and two alkanes, which it binds too weakly or not at all. In rev-vdW-DF2, 7 differences between them of over 0.2 eV (0.61 on average) were 25% off, and 100% had the right sign. So rev-vdW-DF2 missed our pass mark (0.2 eV and 25%, with differences under 50% off and 85% right in sign). Trends between faces are barely tested. No measured case had a halogen, a precursor or a large ligand, or was on Mo or a compound."], "members": [{"member": "C49-TiSi₂(021)", "rev-vdW-DF2": -0.74, "r²SCAN+rVV10": -0.81, "optB88-vdW": -0.63, "RPBE": -0.62}, {"member": "C54-TiSi₂(111)", "rev-vdW-DF2": -0.05, "r²SCAN+rVV10": -0.06, "optB88-vdW": 0.0, "RPBE": -0.06}, {"member": "C54-TiSi₂(131)", "rev-vdW-DF2": -1.16, "r²SCAN+rVV10": -1.37, "optB88-vdW": -1.15, "RPBE": -1.16}, {"member": "HfSi(210)", "rev-vdW-DF2": -0.33, "r²SCAN+rVV10": -0.3, "optB88-vdW": -0.33, "RPBE": -0.24}, {"member": "Mo₃Si(110)", "rev-vdW-DF2": 0.03, "r²SCAN+rVV10": 0.0, "optB88-vdW": 0.06, "RPBE": 0.0}, {"member": "Mo₅Si₃(110)", "rev-vdW-DF2": -1.0, "r²SCAN+rVV10": -1.06, "optB88-vdW": -1.0, "RPBE": -0.98}, {"member": "NbSi₂(10-12)", "rev-vdW-DF2": -0.41, "r²SCAN+rVV10": -0.52, "optB88-vdW": -0.34, "RPBE": -0.34}, {"member": "ScSi(010)", "rev-vdW-DF2": -1.29, "r²SCAN+rVV10": -1.34, "optB88-vdW": -1.32, "RPBE": -1.23}, {"member": "TaSi₂(10-12)", "rev-vdW-DF2": -0.28, "r²SCAN+rVV10": -0.44, "optB88-vdW": -0.27, "RPBE": -0.33}, {"member": "TiSi(210)", "rev-vdW-DF2": -0.15, "r²SCAN+rVV10": -0.08, "optB88-vdW": -0.16, "RPBE": -0.06}, {"member": "ZrSi₂(021)", "rev-vdW-DF2": -0.81, "r²SCAN+rVV10": -0.87, "optB88-vdW": -0.72, "RPBE": -0.78}, {"member": "hexagonal MoSi₂(10-11)", "note": "SiBr2Cl* moves an atom of the slab by 1.11 Å, so it doesn't simply lie on the face as that was cut. Br* moves an atom of the slab by 0.8 Å, so it doesn't simply lie on the face as that was cut.", "rev-vdW-DF2": -0.94, "r²SCAN+rVV10": -0.99, "optB88-vdW": -0.91, "RPBE": -0.89}, {"member": "tetragonal MoSi₂(110)", "rev-vdW-DF2": -0.04, "r²SCAN+rVV10": -0.23, "optB88-vdW": -0.06, "RPBE": -0.18}, {"member": "tetragonal MoSi₂(112)", "rev-vdW-DF2": -0.39, "r²SCAN+rVV10": -0.42, "optB88-vdW": -0.32, "RPBE": -0.22}, {"member": "tetragonal WSi₂(112)", "rev-vdW-DF2": -0.47, "r²SCAN+rVV10": -0.54, "optB88-vdW": -0.39, "RPBE": -0.29}], "agreement": {"margin": 0.05, "all methods but RPBE": {"on_each_member's_sign": {"agree": 12, "disagree": 0, "too_close_to_tell": 3}, "on_each_pair's_order": {"agree": 95, "disagree": 2, "too_close_to_tell": 8}}, "all methods": {"on_each_member's_sign": {"agree": 12, "disagree": 0, "too_close_to_tell": 3}, "on_each_pair's_order": {"agree": 91, "disagree": 3, "too_close_to_tell": 11}}, "r²SCAN+rVV10 against rev-vdW-DF2": {"on_each_member's_sign": {"agree": 12, "disagree": 0, "too_close_to_tell": 3}, "on_each_pair's_order": {"agree": 97, "disagree": 1, "too_close_to_tell": 7}, "mean_difference": -0.0667, "mean_absolute_difference_as_percent_of_the_mean_size": 14.8, "mean_absolute_difference_in_changes_between_members_as_percent_of_their_mean_size": 17.1}, "optB88-vdW against rev-vdW-DF2": {"on_each_member's_sign": {"agree": 12, "disagree": 0, "too_close_to_tell": 3}, "on_each_pair's_order": {"agree": 98, "disagree": 0, "too_close_to_tell": 7}, "mean_difference": 0.0327, "mean_absolute_difference_as_percent_of_the_mean_size": 7.5, "mean_absolute_difference_in_changes_between_members_as_percent_of_their_mean_size": 10.2}, "RPBE against rev-vdW-DF2": {"on_each_member's_sign": {"agree": 12, "disagree": 0, "too_close_to_tell": 3}, "on_each_pair's_order": {"agree": 93, "disagree": 2, "too_close_to_tell": 10}, "mean_difference": 0.0433, "mean_absolute_difference_as_percent_of_the_mean_size": 13.7, "mean_absolute_difference_in_changes_between_members_as_percent_of_their_mean_size": 19.4}}}, {"quantity": "the barrier, as the rise from the reactants to the highest of them, the top and the products, in eV", "methods_and_checks": ["Plane-wave PAW DFT. rev-vdW-DF2 made the structures and vibrations, from starts that learned potentials proposed, and r²SCAN+rVV10, optB88-vdW and RPBE are single points on those structures. optB88-vdW is close kin to rev-vdW-DF2, so their agreement shows little, and RPBE has no dispersion, so it binds large fragments too weakly. A star marks what is adsorbed. Each fragment is alone in its cell on a clean face, where a film that grows is crowded and rough. Energies are electronic, with no zero-point energy unless they say so. Against 15 barriers of small molecules on Ru, Rh, Ir and NiAl, derived from measurements (three are those of functionals that match molecular beams, one of them RPBE), the mean absolute error was 0.41 eV (46% of the mean size) in rev-vdW-DF2, 0.50 (55%) in r²SCAN+rVV10, 0.35 (39%) in optB88-vdW and 0.16 (18%) in RPBE. On average rev-vdW-DF2 put the 7 from the gas 0.56 eV (77%) too low, the 5 splittings on the surface 0.29 eV (31%) too low and the 3 recombinations 0.28 eV (22%) too high. In rev-vdW-DF2, 29 differences between them of over 0.2 eV (0.87 on average) were 58% off, and 86% had the right sign. So rev-vdW-DF2 missed our pass mark (0.2 eV and 25%, with differences under 50% off and 85% right in sign). RPBE met it. Trends between faces are barely tested. No measured case had a halogen, a precursor or a large ligand, or was on Mo or a silicide."], "members": [{"member": "C49-TiSi₂(021)", "rev-vdW-DF2": 0.4, "r²SCAN+rVV10": 0.45, "optB88-vdW": 0.47, "RPBE": 0.56}, {"member": "C54-TiSi₂(111)", "rev-vdW-DF2": 0.12, "r²SCAN+rVV10": 0.13, "optB88-vdW": 0.13, "RPBE": 0.05}, {"member": "C54-TiSi₂(131)", "note": "The saddle's mode hardly changes the reacting Si–Br distance, so it's mainly another motion, such as a turn, a slide or an approach to the slab. Further bonds part past its top.", "rev-vdW-DF2": 0.5, "r²SCAN+rVV10": 0.45, "optB88-vdW": 0.48, "RPBE": 0.42}, {"member": "HfSi(210)", "rev-vdW-DF2": 0.06, "r²SCAN+rVV10": 0.09, "optB88-vdW": 0.05, "RPBE": 0.06}, {"member": "Mo₃Si(110)", "rev-vdW-DF2": 0.2, "r²SCAN+rVV10": 0.23, "optB88-vdW": 0.22, "RPBE": 0.24}, {"member": "Mo₅Si₃(110)", "note": "The saddle's mode hardly changes the reacting Si–Br distance, so it's mainly another motion, such as a turn, a slide or an approach to the slab. On a rigid slab the saddle has no imaginary mode, so its lowest one is left out of the rates.", "rev-vdW-DF2": 0.2, "r²SCAN+rVV10": 0.21, "optB88-vdW": 0.18, "RPBE": 0.09}, {"member": "NbSi₂(10-12)", "rev-vdW-DF2": 0.16, "r²SCAN+rVV10": 0.17, "optB88-vdW": 0.16, "RPBE": 0.17}, {"member": "ScSi(010)", "note": "On a rigid slab the saddle has no imaginary mode, so its lowest one is left out of the rates. ", "rev-vdW-DF2": 0.01, "r²SCAN+rVV10": 0.02, "optB88-vdW": 0.0, "RPBE": 0.02}, {"member": "TaSi₂(10-12)", "rev-vdW-DF2": 0.16, "r²SCAN+rVV10": 0.18, "optB88-vdW": 0.17, "RPBE": 0.18}, {"member": "TiSi(210)", "rev-vdW-DF2": 0.08, "r²SCAN+rVV10": 0.11, "optB88-vdW": 0.07, "RPBE": 0.08}, {"member": "ZrSi₂(021)", "rev-vdW-DF2": 0.09, "r²SCAN+rVV10": 0.28, "optB88-vdW": 0.17, "RPBE": 0.28}, {"member": "hexagonal MoSi₂(10-11)", "note": "SiBr2Cl* moves an atom of the slab by 1.11 Å, so it doesn't simply lie on the face as that was cut. Br* moves an atom of the slab by 0.8 Å, so it doesn't simply lie on the face as that was cut. The top moves an atom of the slab by 0.91 Å, so it doesn't simply lie on the face as that was cut.", "rev-vdW-DF2": 0.13, "r²SCAN+rVV10": 0.18, "optB88-vdW": 0.14, "RPBE": 0.11}, {"member": "tetragonal MoSi₂(110)", "rev-vdW-DF2": 0.25, "r²SCAN+rVV10": 0.18, "optB88-vdW": 0.19, "RPBE": 0.08}, {"member": "tetragonal MoSi₂(112)", "rev-vdW-DF2": 0.1, "r²SCAN+rVV10": 0.18, "optB88-vdW": 0.23, "RPBE": 0.45}, {"member": "tetragonal WSi₂(112)", "rev-vdW-DF2": 0.1, "r²SCAN+rVV10": 0.14, "optB88-vdW": 0.23, "RPBE": 0.46}], "agreement": {"margin": 0.05, "all methods but RPBE": {"on_each_member's_sign": {"agree": 13, "disagree": 0, "too_close_to_tell": 2}, "on_each_pair's_order": {"agree": 49, "disagree": 10, "too_close_to_tell": 46}}, "all methods": {"on_each_member's_sign": {"agree": 12, "disagree": 0, "too_close_to_tell": 3}, "on_each_pair's_order": {"agree": 41, "disagree": 19, "too_close_to_tell": 45}}, "r²SCAN+rVV10 against rev-vdW-DF2": {"on_each_member's_sign": {"agree": 14, "disagree": 0, "too_close_to_tell": 1}, "on_each_pair's_order": {"agree": 52, "disagree": 4, "too_close_to_tell": 49}, "mean_difference": 0.0293, "mean_absolute_difference_as_percent_of_the_mean_size": 26.6, "mean_absolute_difference_in_changes_between_members_as_percent_of_their_mean_size": 42.9}, "optB88-vdW against rev-vdW-DF2": {"on_each_member's_sign": {"agree": 13, "disagree": 0, "too_close_to_tell": 2}, "on_each_pair's_order": {"agree": 52, "disagree": 4, "too_close_to_tell": 49}, "mean_difference": 0.022, "mean_absolute_difference_as_percent_of_the_mean_size": 23.0, "mean_absolute_difference_in_changes_between_members_as_percent_of_their_mean_size": 44.2}, "RPBE against rev-vdW-DF2": {"on_each_member's_sign": {"agree": 13, "disagree": 0, "too_close_to_tell": 2}, "on_each_pair's_order": {"agree": 42, "disagree": 17, "too_close_to_tell": 46}, "mean_difference": 0.046, "mean_absolute_difference_as_percent_of_the_mean_size": 62.1, "mean_absolute_difference_in_changes_between_members_as_percent_of_their_mean_size": 124.2}}}]}